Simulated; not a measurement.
{"material": "GaN with Ca on 16.7% of the cation sites and Hf on 16.7% of the cation sites, stress-free", "series": ["GaN with 8 X on cation sites and 8 Hf on cation sites, in a cell of 48 formula units, stress-free: the element X changes", "GaN with 8 Ca on cation sites and 8 X on cation sites, in a cell of 48 formula units, stress-free: the element X changes", "GaN with n Ca on cation sites and n Hf on cation sites, in a cell of 48 formula units, stress-free: the number n changes"], "method": "Plane-wave PAW DFT in our DFT code, with static nuclei, in a neutral periodic cell of 48 formula units, Ga32Ca8Hf8N48. Structures were searched with the learned potential PET-MAD, which also proposed the steps, and relaxed on r²SCAN+rVV10's forces at the k-point (¼, ¼, ¼). Values in r²SCAN, PBEsol and LDA are each relaxed again in that functional, on its own lattice, and HSE06's are single points on the r²SCAN+rVV10 structures. Energies, gaps and charges are taken on four k-points that include Γ, after a search for lower electronic states, which also tries spin in the main method, and in the others if the gap is narrow. A gap is between the last filled and the first empty level there, a defect's included. The smooth cutoff is centred at 570 eV, or 510 eV in HSE06. The cell's size and c/a are free, and it keeps its hexagonal shape. The cations are in one fixed quasi-random arrangement. Coordinations are Hoppe's effective ones, with their weighted bond lengths. The dopants' and vacancies' sites aren't searched again in the reversed state, so it can differ in energy. Uniform reversal is a climbing elastic band on which the columns of atoms along c are held in step. The atoms are otherwise free. A barrier is its top over the starting state. That top wasn't tested for a second unstable direction, so a lower way may lie beside it. The polarisation is half the charge that a reversal moves along c, by Berry phases. Those phases, and the images' and the reversed state's energies, are at (¼, ¼, ¼). The steepest slope is the field along c at which the band's own path would run downhill throughout. Nothing is relaxed in a field, so it only estimates the intrinsic coercive field. Real films switch by nuclei and moving walls, at lower fields. The free path holds no atoms, and its barrier depends on the cell's size. It was searched with PET-MAD, on which its way between the saddles rests. The other methods have only the saddle that is highest in the main one.", "known_errors": ["The checks against measurements give mean differences, for r²SCAN+rVV10 unless another method is named. Our marks were set beforehand. A value's is in brackets, and changes between compositions or stresses have to be within 50% of their size, with 80% going the right way.", "The polarisation, against the remanent one of AlScN, AlBN, AlYN, AlGdN, GaScN and ZnMgO films: 7% off on 15 values (mark 10%); the changes are 37% off; 6 of 6 go the right way. This met our marks.", "The steepest slope of a uniform reversal's energy against its polarisation, in stress-free cells, against alloy films' coercive fields: 4.0 times as large on 9 values (mark 50%). This missed our marks. In clamped AlScN it's 6 times. Films switch by nuclei and moving walls.", "That slope's relative changes, against those of coercive fields: the changes are 39% off; 12 of 14 go the right way. This met our marks.", "Barriers have no measured values. Other dopants weren't checked, nor the effects of vacancies.", "VASP's r²SCAN+rVV10 differs by 1% on 6 barriers (of 228 meV per formula unit on average).", "In undoped crystals, on 24 barriers (of 409 meV per formula unit on average), the differences from the RPA are 3% for r²SCAN+rVV10, 4% for r²SCAN, 8% for PBEsol, 4% for LDA and 2% for HSE06.", "The free path is searched twice, the second time harder, and the lower sound one is kept. ", "Our DFT code warns that the Berry phases' mesh is coarse, but 2×2×4 k-points changed 7 polarisations by 0.2% at most.", "Another quasi-random arrangement of the dopants changed 12 uniform barriers by 4% on average, and 19 meV per formula unit at most."], "starting_state": {"r²SCAN+rVV10": {"a_A": 3.348, "c_A": 5.286, "c_over_a": 1.579, "mean_u": 0.3856, "least_and_most_buckling_of_a_column_A": [0.3, 0.75], "volume_per_cation_site_A3": 25.65, "by_element": {"Ga": {"coordination": 3.9, "bond_A": 1.962, "bader_charge_e": 1.63}, "Ca": {"coordination": 4.0, "bond_A": 2.287, "bader_charge_e": 1.45}, "Hf": {"coordination": 4.0, "bond_A": 2.048, "bader_charge_e": 2.31}, "N": {"coordination": 3.6, "bond_A": 1.994, "bader_charge_e": -1.71}}}, "gap_eV": {"r²SCAN+rVV10": 1.67, "HSE06": 2.46}}, "uniform_reversal": {"by the layered hexagonal structure": {"motion": "Each buckled layer flattens, and buckles the other way.", "barrier_meV_per_formula_unit": {"r²SCAN+rVV10": 238.1, "r²SCAN": 249.2, "PBEsol": 217.1, "LDA": 218.4, "HSE06": 247.4}, "polarisation_uC_per_cm2": {"r²SCAN+rVV10": 114.4, "r²SCAN": 114.2, "PBEsol": 114.5, "LDA": 116.4}, "steepest_slope_as_a_field_there_and_back_MV_per_cm": {"r²SCAN+rVV10": [22.2, 22.5], "r²SCAN": [22.9, 23.2], "PBEsol": [20.3, 20.5], "LDA": [20.6, 20.8]}, "reversed_state's_energy_meV_per_formula_unit": {"r²SCAN+rVV10": -2.9, "r²SCAN": -1.6, "PBEsol": -1.8, "LDA": -3.0}, "r²SCAN+rVV10": {"anions'_mean_travel_against_the_cations_A": 1.206, "effective_charge_of_an_anion_over_that_travel_e": -3.04, "images": {"charge_switched_uC_per_cm2": [0.0, 5.1, 13.0, 25.6, 45.9, 75.7, 112.4, 147.9, 178.5, 199.9, 213.5, 222.4, 228.7], "energy_meV_per_formula_unit": [0.0, 8.5, 34.4, 78.8, 141.4, 207.3, 237.8, 210.4, 147.9, 85.1, 37.0, 7.2, -2.9], "largest_force_left_eV_per_A": 0.04}}, "top": {"r²SCAN+rVV10": {"a_A": 3.497, "c_A": 4.662, "c_over_a": 1.333, "mean_u": 0.4987, "least_and_most_buckling_of_a_column_A": [-0.02, 0.02], "volume_per_cation_site_A3": 24.68, "by_element": {"Ga": {"coordination": 3.8, "bond_A": 1.99, "bader_charge_e": 1.65}, "Ca": {"coordination": 4.8, "bond_A": 2.291, "bader_charge_e": 1.43}, "Hf": {"coordination": 4.5, "bond_A": 2.101, "bader_charge_e": 2.36}, "N": {"coordination": 3.8, "bond_A": 2.037, "bader_charge_e": -1.73}}}, "gap_eV": {"r²SCAN+rVV10": 1.57, "HSE06": 2.33}}}}, "lowest_free_path_found": {"search": "PET-MAD relaxed 10 paths, towards 1 reversed state. The one that was kept, by its r²SCAN+rVV10 top, began as the route by the layered hexagonal structure, taken by single columns. It has 18 high summits in PET-MAD, of which r²SCAN+rVV10 refined 2.", "barrier_meV_per_formula_unit": {"r²SCAN+rVV10": 73.0, "r²SCAN": 66.5, "PBEsol": 69.5, "LDA": 76.7, "HSE06": 62.5}, "r²SCAN+rVV10": {"barrier_eV_per_cell": 3.5, "barrier_over_the_lowest_uniform_one": 0.31, "columns_at_the_top": {"under a fifth of the way": 11, "on their way": 4, "over four fifths of the way": 9}}, "top": {"r²SCAN+rVV10": {"a_A": 3.343, "c_A": 5.44, "c_over_a": 1.627, "mean_u": 0.4904, "least_and_most_buckling_of_a_column_A": [-0.77, 0.84], "volume_per_cation_site_A3": 26.32, "by_element": {"Ga": {"coordination": 3.8, "bond_A": 1.951, "bader_charge_e": 1.63}, "Ca": {"coordination": 4.0, "bond_A": 2.317, "bader_charge_e": 1.47}, "Hf": {"coordination": 4.0, "bond_A": 2.054, "bader_charge_e": 2.33}, "N": {"coordination": 3.5, "bond_A": 1.983, "bader_charge_e": -1.72}}}, "gap_eV": {"r²SCAN+rVV10": 1.99, "HSE06": 2.78}}}, "changes": {"from": "GaN, stress-free", "the barrier to uniform reversal by the layered hexagonal structure, in meV per formula unit": {"r²SCAN+rVV10": -252.1, "r²SCAN": -246.2, "PBEsol": -251.0, "LDA": -268.6, "HSE06": -242.3, "methods_agree_on_the_sign": "yes"}, "the barrier on the lowest free path found, in meV per formula unit": {"r²SCAN+rVV10": -53.2, "r²SCAN": -53.5, "PBEsol": -49.0, "LDA": -49.9, "HSE06": -53.9, "methods_agree_on_the_sign": "yes"}, "the polarisation that reverses by the layered hexagonal structure, in μC/cm²": {"r²SCAN+rVV10": -19.8, "r²SCAN": -19.3, "PBEsol": -19.2, "LDA": -20.2, "methods_agree_on_the_sign": "yes"}}, "r²SCAN+rVV10_structure_at_the_top_by_the_layered_hexagonal_structure": {"cell_A": [[10.49, 0.0, 0.0], [0.0, 12.112, 0.0], [0.0, 0.0, 9.324]], "fractional_positions": {"Ga": "0.0036 0.0175 0.9685; 0.1633 0.2521 0.9738; 0.9991 0.1591 0.2335; 0.9904 0.0021 0.4721; 0.1601 0.2507 0.4680; 0.9954 0.1719 0.7087; 0.1534 0.4170 0.7111; 0.9894 0.6739 0.2208; 0.1627 0.9276 0.2235; 0.9901 0.5013 0.4678; 0.9886 0.6681 0.7172; 0.1608 0.9207 0.7186; 0.3309 0.1636 0.2307; 0.5027 0.4077 0.2345; 0.5054 0.2474 0.4841; 0.3323 0.4981 0.9636; 0.5087 0.7354 0.9554; 0.5065 0.9148 0.2201; 0.5210 0.7496 0.4898; 0.5104 0.9105 0.7260; 0.8386 0.2469 0.9696; 0.6682 0.1631 0.2277; 0.6742 0.9951 0.4715; 0.8299 0.2425 0.4743; 0.6728 0.1630 0.7230; 0.8374 0.4117 0.7152; 0.6631 0.4933 0.9591; 0.8366 0.9255 0.2081; 0.6723 0.4985 0.4882; 0.8293 0.7586 0.4752; 0.6874 0.6661 0.7257; 0.8401 0.9275 0.7324", "Ca": "0.1655 0.4105 0.2215; 0.3373 0.9962 0.9727; 0.3423 0.9961 0.4715; 0.3218 0.1629 0.7145; 0.5073 0.4179 0.7190; 0.3391 0.6775 0.7212; 0.6643 0.0056 0.9720; 0.8274 0.7628 0.9630", "Hf": "0.9968 0.4984 0.9660; 0.1605 0.7562 0.9684; 0.1529 0.7520 0.4720; 0.5005 0.2552 0.9730; 0.3423 0.6675 0.2203; 0.3300 0.4956 0.4802; 0.8257 0.4087 0.2273; 0.6698 0.6625 0.2227", "N": "0.9970 0.0013 0.2259; 0.1603 0.2283 0.2345; 0.9927 0.1649 0.4739; 0.1492 0.4228 0.4685; 0.0062 0.0093 0.7137; 0.1405 0.2633 0.7057; 0.0021 0.1775 0.9674; 0.1700 0.4184 0.9665; 0.9773 0.5144 0.2069; 0.1598 0.7485 0.2205; 0.9849 0.6615 0.4655; 0.1418 0.9139 0.4587; 0.9926 0.5037 0.7254; 0.1419 0.7571 0.7177; 0.0055 0.6627 0.9705; 0.1433 0.9182 0.9819; 0.3364 0.9961 0.2217; 0.5020 0.2474 0.2180; 0.3355 0.1907 0.4612; 0.5111 0.4140 0.4706; 0.3345 0.9664 0.7189; 0.5180 0.2370 0.7375; 0.3239 0.1858 0.9823; 0.4957 0.4248 0.9777; 0.3544 0.5025 0.2360; 0.5078 0.7509 0.2291; 0.3357 0.6720 0.4641; 0.5266 0.9023 0.4653; 0.3118 0.4942 0.7034; 0.5349 0.7485 0.7167; 0.3356 0.6613 0.9818; 0.5077 0.8849 0.9789; 0.6710 0.9999 0.2340; 0.8378 0.2396 0.2303; 0.6661 0.1655 0.4615; 0.8336 0.4136 0.4659; 0.6712 0.0027 0.7086; 0.8308 0.2512 0.7135; 0.6778 0.1873 0.9878; 0.8256 0.4106 0.9772; 0.6591 0.4896 0.2269; 0.8349 0.7611 0.2276; 0.6753 0.6590 0.4604; 0.8362 0.9177 0.4799; 0.6945 0.5087 0.7193; 0.8372 0.7551 0.7089; 0.6577 0.6472 0.9838; 0.8545 0.9390 0.9590"}}, "run_times": ["one route's r²SCAN+rVV10 relaxations and elastic bands in our DFT code, with starts and steps from PET-MAD (96 atoms): 875 s on 8 vCPUs (Intel Xeon).", "a search for paths with PET-MAD, and its r²SCAN+rVV10 saddles in our DFT code, 2 runs (96 atoms): 4,036 to 9,013 s each on 8 vCPUs (AMD EPYC, Intel Xeon).", "r²SCAN+rVV10 single points in our DFT code, with a search for lower electronic states and Bader charges (96 atoms): 2,228 s on 8 vCPUs (Intel Xeon).", "the phases, bands and saddle relaxed again in r²SCAN, in our DFT code, with steps from PET-MAD (96 atoms): 1,164 s on 8 vCPUs (Intel Xeon).", "r²SCAN single points in our DFT code, with a search for lower electronic states (96 atoms): 683 s on 8 vCPUs (Intel Xeon).", "the phases, bands and saddle relaxed again in PBEsol, in our DFT code, with steps from PET-MAD (96 atoms): 774 s on 8 vCPUs (Intel Xeon).", "PBEsol single points in our DFT code, with a search for lower electronic states (96 atoms): 198 s on 8 vCPUs (Intel Xeon).", "the phases, bands and saddle relaxed again in LDA, in our DFT code, with steps from PET-MAD (96 atoms): 1,159 s on 8 vCPUs (Intel Xeon).", "LDA single points in our DFT code, with a search for lower electronic states (96 atoms): 116 s on 8 vCPUs (AMD EPYC).", "HSE06 single points in our DFT code, with a search for lower electronic states (96 atoms): 2,069 s on 16 vCPUs (Intel Xeon).", "r²SCAN+rVV10 single points in our DFT code, with a search for lower electronic states and Berry phases (96 atoms): 940 s on 8 vCPUs (Intel Xeon).", "r²SCAN single points in our DFT code, with a search for lower electronic states and Berry phases (96 atoms): 945 s on 8 vCPUs (Intel Xeon).", "PBEsol single points in our DFT code, with a search for lower electronic states and Berry phases (96 atoms): 247 s on 8 vCPUs (Intel Xeon).", "LDA single points in our DFT code, with a search for lower electronic states and Berry phases (96 atoms): 210 s on 8 vCPUs (Intel Xeon)."]}